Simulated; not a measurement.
{"formula": "InGeF3", "space_group": "Cm", "property": "effective masses", "method": {"name": "r²SCAN+rVV10 without spin–orbit coupling or phonons, as the bare bands' conductivity masses, averaged over each edge's carriers at 300 K", "program": "The DFT code and BoltzTraP2 26.3.1", "known_error": "In our tests against HSE06 with spin–orbit coupling, r²SCAN's mean masses were 8% off for the electrons of 12 semiconductors and 13% off for the holes of nine, which were mostly too light."}, "notes": ["A carrier's mass is the harmonic mean over directions.", "The distance to the next band is the least at one k-point, among the states within 0.1 eV of the edge.", "Spin–orbit coupling on its heavy atoms can change the masses markedly.", "Coordinates of k are in the reciprocal axes of the conventional cell.", "The remaining notes are on the crystal's structure and ground state.", "The gap of a halide in r²SCAN+rVV10 is typically 25 to 35% too narrow, by our tests."], "caution": "The crystal's structure or ground state is in some doubt; see the notes after the results.", "values": {"electron_mass_mₑ": 0.94, "electron_masses_by_direction_mₑ": {"along b": 0.75, "at 10° from [101]": 0.85, "at 23° from [10−1]": 1.4}, "electron_density_of_states_mass_mₑ": 0.97, "effective_density_of_conduction_states_at_300_K_per_cm3": 2.4e+19, "conduction_bottom_at": "zone-boundary point k = (0, 1, 0)", "distance_to_the_next_conduction_band_eV": 1.81, "hole_mass_mₑ": 0.88, "hole_masses_by_direction_mₑ": {"at 6° from a": 0.45, "at 6° from the normal to the ab plane": 1.2, "along b": 3.1}, "hole_density_of_states_mass_mₑ": 1.1, "effective_density_of_valence_states_at_300_K_per_cm3": 3.1e+19, "valence_top_at": "zone-boundary point k = (0, 1, 0)", "distance_to_the_next_valence_band_eV": 2.19}, "structure": {"cell": {"a": 5.735, "b": 7.451, "c": 4.587, "beta": 92.64}, "sites": [["In", "2a", 0, 0, 0], ["Ge", "2a", 0.4954, 0, 0.4392], ["F", "2a", 0.3946, 0, 0.8208], ["F", "4b", 0.2646, 0.1698, 0.3346]], "relaxed_in": "r²SCAN+rVV10", "starting_structure": "a calculated one from the Alexandria database"}, "ground_state": {"method": "r²SCAN+rVV10", "program": "dft", "energy_above_hull_meV_per_atom": 231, "magnetic_order": "none"}, "notes_on_the_results": {"notes": ["The remaining notes are on the crystal's structure and ground state.", "Another structure of this formula, one built by analogy in space group P2_1/m, lies 24 meV per atom below the crystal."]}, "run_times": {"this_property": ["r²SCAN+rVV10 single point with band energies, 3 runs (5 atoms, 96 k-points): from 9 s (bands at 172 k-points) to 13 s (bands at 260 k-points) on 4 vCPUs (AMD EPYC), summing to 34 s.", "r²SCAN+rVV10 single point with band energies, 2 runs (5 atoms, 96 k-points, bands at 320 k-points): 7 to 11 s each on 16 vCPUs (AMD EPYC).", "BoltzTraP2, band interpolation and Boltzmann transport (5 atoms, 2 bands, 678 irreducible k-points): 13 s on 4 vCPUs (AMD EPYC).", "Together these used 7.9 vCPU-minutes."]}}